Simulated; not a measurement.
{"what": "The passage of one Pd atom through monolayer 1H-MoS₂ with two S vacancies, one in each face and as close as they can be, at 6% biaxial tension.", "series": ["Metals through monolayer 1H-MoS₂ with two S vacancies, one in each face and as close as they can be, at 6% biaxial tension (the metal changes)", "Pd through monolayer 1H-MoS₂ with two S vacancies, one in each face and as close as they can be, under biaxial tension (the strain changes)"], "method": "Plane-wave PAW DFT in our DFT code, with a smooth cutoff about 450 eV, Gaussian smearing of 0.01 eV, a dipole correction and a search for lower electronic states at each minimum and top. Structures, and every value that names no other method, are from r²SCAN+rVV10 on Γ alone, at its own lattice constant. The values of HSE06+rVV10, rev-vdW-DF2, RPBE are single points at those structures, and not their own minima or saddles. HSE06's rVV10 has our DFT code's own fitted damping. RPBE has no dispersion. Each value under energies includes the change that r²SCAN+rVV10 gave on a Γ-centred 3×3 k-mesh. The periodic cell is neutral, with one guest, and the sheet free-standing, with no substrate, metal film or field. Energies are static, with no zero-point or thermal terms, and with collinear spin and no spin–orbit coupling.", "search": "The learned potential PET-MAD-S 1.6 proposed the structures: it dropped the atom on up to ten spots of each face (or of one, where they're alike) and put it at 16 random places in the sheet, all within 2.5 Å of the defect's middle, and relaxed 12 ways through, of which 1 had its minima relaxed in DFT. The minima and tops given here were then relaxed in r²SCAN+rVV10, with every atom free and the cell fixed, the tops by a climbing elastic band. The atom was also dropped into the widest channel in r²SCAN+rVV10 itself. The path is the lowest over all those hops, which may be joined through copies by symmetry. Hops that looked far lower than the highest weren't climbed. No path was tried on which the atom stays behind in place of one of the sheet's, so a lower route may exist. The landings and the path were chosen on the coarser k-mesh. In choosing the deepest minimum, one more within 0.15 eV of the lowest was also compared on the finer one.", "lab_check": "The barriers are unchecked, as we found no measured one for a metal's passage through a known opening. Against related measurements, mostly on supported sheets or bulk crystals, r²SCAN+rVV10 missed two of our marks. Taking a top under the free atom's energy plus 0.3 eV as passable, it gave 4 of 5 reported outcomes (3 of them inferred with DFT's help), but not the only one that was blocked, Au at bilayer silica. For K on graphene it gave a binding 46% (0.46 eV) stronger, and a height just over 7% lower, than those on graphite, against marks of 25% and 7%. It met our marks on 6 bond lengths in graphene's holes (1.2% off on average; 4 are EXAFS fits of N-doped carbon powders) and on adatoms' sites and magnetism (5 of 6 right, but not Co's site).", "known_errors": "The search can miss a lower path or minimum. A second one, with other random starts and twice the effort, moved 5 of 58 random cases' barriers by over 0.1 eV: one down by 0.4 eV (53%), and four up by 8 to 14%. Another learned potential led DFT to a barrier over 0.1 eV lower in 2 of 27 (by 4 to 5%), and to such a deeper minimum in 1 of 28 (by 7% of its binding). Cells about twice as large moved 10 barriers by 0.05 eV on average (1.5% of their mean, but 45% of the smallest), and their binding energies by up to 7%, though the cases that depend most on the k-mesh weren't among them. In 4 cases VASP, on the same structures, differed by up to 0.02 eV in the barrier (at most 8%) and up to 0.13 eV in the binding energy (29% of that one).", "definitions": "A minimum counts if the guest has pulled none of the sheet's atoms from its place and lies within 3.3 Å of the defect's axis, or else only where no other was found. A landing is the lowest such one that an atom dropped from that side relaxed into, which can lie within the sheet, or at which the proposed paths stopped at over 2.1 Å from the middle on that side, if the way from there has the same top. A barrier is the path's top over that landing, so it leaves out the energy to get away again afterwards. The binding energy is the free atom's and the empty sheet's, less that of the deepest minimum that counts, which needn't lie on the path. A height is over the sheet's middle plane, as that lies about the atom. The solid metal is fcc Pd.", "empty_sheet": {"cell": "Mo27S52", "unstrained_lattice_constant_A": 3.172, "faces_are_alike": true, "widest_straight_channel_radius_to_the_nuclei_A": 1.88, "cell_moment_muB": {"r²SCAN+rVV10": 0.0, "HSE06+rVV10": 0.0, "rev-vdW-DF2": 0.0, "RPBE": 0.0}, "highest_filled_and_lowest_empty_level_from_the_upper_vacuum_eV": {"r²SCAN+rVV10": [-5.77, -5.45], "HSE06+rVV10": [-6.1, -5.48]}, "about": "This is the lowest form that was found from starts near the plain cut. One whose atoms have hopped to other sites could be lower.", "largest_move_as_the_opening_relaxed_A": 0.12}, "free_atom_moment_muB": {"r²SCAN+rVV10": 0.0, "HSE06+rVV10": 0.0, "rev-vdW-DF2": 0.0, "RPBE": 0.0}, "outcome": "A negative barrier means that those single points put the top's structure under the landing's, so that they show no barrier at that structure. In r²SCAN+rVV10 the opening holds the atom 1.9 eV more tightly than the perfect sheet does, so getting away costs more than passing.", "energies": {"barrier_from_above_eV": {"r²SCAN+rVV10": 0.12, "HSE06+rVV10": -0.2, "rev-vdW-DF2": 0.37, "RPBE": 0.69}, "binding_energy_eV": {"r²SCAN+rVV10": 4.89, "HSE06+rVV10": 4.61, "rev-vdW-DF2": 4.4, "RPBE": 3.45}, "top_over_the_free_atom_eV": {"r²SCAN+rVV10": -4.78, "HSE06+rVV10": -4.81, "rev-vdW-DF2": -4.03, "RPBE": -2.75}, "deepest_minimum_over_the_solid_metal_eV": {"r²SCAN+rVV10": -0.45}, "top_over_the_solid_metal_eV": {"r²SCAN+rVV10": -0.34}, "deepest_minimum_over_an_adatom_on_the_perfect_sheet_eV": {"r²SCAN+rVV10": -1.89, "HSE06+rVV10": -2.12, "rev-vdW-DF2": -1.72, "RPBE": -1.58}, "top_over_an_adatom_on_the_perfect_sheet_eV": {"r²SCAN+rVV10": -1.78, "HSE06+rVV10": -2.32, "rev-vdW-DF2": -1.35, "RPBE": -0.88}}, "agreement": {"barrier_from_above": "The 4 functionals span 0.89 eV (742% of r²SCAN+rVV10's value), and differ in sign.", "binding_energy": "The 4 functionals span 1.44 eV (29% of r²SCAN+rVV10's value), and agree on the sign.", "top_over_the_free_atom": "The 4 functionals span 2.06 eV (43% of r²SCAN+rVV10's value), and agree on the sign."}, "landing_from_above": {"height_A": 1.66, "nearest_neighbours_A": {"Mo": [2.63, 2.63, 2.64]}, "guest_hirshfeld_moment_muB": 0.01, "guest_bader_charge_e": -0.33, "largest_move_of_a_sheet_atom_A": 0.23, "cell_moment_muB": {"r²SCAN+rVV10": 0.0, "HSE06+rVV10": 0.0, "rev-vdW-DF2": 0.0, "RPBE": 0.0}, "highest_filled_and_lowest_empty_level_from_the_upper_vacuum_eV": {"r²SCAN+rVV10": [-5.69, -5.43], "HSE06+rVV10": [-6.01, -5.39]}}, "top_of_the_path": {"height_A": 0.37, "nearest_neighbours_A": {"Mo": [2.4, 2.4, 2.47]}, "guest_hirshfeld_moment_muB": 0.0, "guest_bader_charge_e": -0.62, "largest_move_of_a_sheet_atom_A": 0.56, "cell_moment_muB": {"r²SCAN+rVV10": 0.0, "HSE06+rVV10": 2.0, "rev-vdW-DF2": 2.0, "RPBE": 2.0}, "about_the_moments": "On the finer k-mesh r²SCAN+rVV10 gives the cell 2.0 μB, so these moments, and the splitting of any levels, come partly from the coarser one.", "highest_filled_and_lowest_empty_level_from_the_upper_vacuum_eV": {"r²SCAN+rVV10": [-5.84, -5.76], "HSE06+rVV10": [-6.13, -5.52]}, "energy_of_bending_the_sheet_alone_eV": 0.59}, "path": {"about": "From above to below, in r²SCAN+rVV10, without the finer mesh. Energies count from the landing from above, and the images' include the smearing's entropy.", "steps": [{"minimum_eV": 0.0, "height_A": 1.66, "nearest_neighbours_A": {"Mo": [2.63, 2.63, 2.64]}}, {"hop": "climbed", "top_eV": 0.06, "images_height_A": [1.66, 1.53, 1.38, 1.16, 0.84], "images_eV": [0.0, 0.03, 0.04, 0.06, 0.04], "images_cell_moment_muB": [0.0, 0.0, 0.0, 0.0, 0.0]}, {"minimum_eV": 0.04, "height_A": 0.84, "nearest_neighbours_A": {"Mo": [2.45, 2.45, 2.55]}}, {"hop": "climbed", "top_eV": 0.13, "images_height_A": [0.84, 0.37, -0.07, -0.58, -0.84], "images_eV": [0.04, 0.13, 0.12, 0.03, 0.04], "images_cell_moment_muB": [0.0, 0.0, 2.0, 2.0, 0.0]}, {"minimum_eV": 0.04, "height_A": -0.84, "nearest_neighbours_A": {"Mo": [2.45, 2.45, 2.55]}}, {"hop": "a copy of another by symmetry", "top_eV": 0.06, "images_height_A": [-0.84, -1.16, -1.38, -1.53, -1.66], "images_eV": [0.04, 0.06, 0.04, 0.03, 0.0], "images_cell_moment_muB": [0.0, 0.0, 0.0, 0.0, 0.0]}, {"minimum_eV": 0.0, "height_A": -1.66, "nearest_neighbours_A": {"Mo": [2.63, 2.63, 2.64]}}], "crosses_this_far_from_the_axis_A": 0.1}, "structures": {"about": "Cartesian positions in Å, from r²SCAN+rVV10, of the guest and of 24 of the sheet's atoms about its way.", "cell": [[15.132, 8.737, 0.0], [-15.132, 8.737, 0.0], [0.0, 0.0, 17.0]], "empty": ["Mo 3.30 -1.90 0.00", "Mo 1.60 0.91 0.00", "S 3.27 0.02 1.50", "S 3.27 0.02 -1.50", "Mo 5.02 0.98 0.00", "Mo -1.61 0.93 0.00", "Mo -3.36 3.86 0.00", "S -1.65 2.82 1.50", "S -1.65 2.82 -1.50", "Mo 0.00 3.81 0.00", "S 1.65 2.81 1.50", "S 1.65 2.81 -1.50", "Mo 3.35 3.85 0.00", "Mo -1.66 -4.83 0.00", "Mo -3.30 -1.90 0.00", "S -1.61 -2.84 1.50", "S -1.61 -2.84 -1.50", "Mo 1.66 -4.83 0.00", "Mo 0.01 -1.84 0.00", "S 1.62 -2.84 1.50", "S 1.62 -2.84 -1.50", "Mo -5.02 0.98 0.00", "S -3.27 0.02 1.50", "S -3.27 0.02 -1.50"], "landing_from_above": ["Pd 0.00 0.00 1.67", "Mo 3.34 -1.92 -0.01", "Mo 1.76 1.03 0.00", "S 3.35 0.02 1.50", "S 3.34 0.02 -1.51", "Mo 5.05 0.97 0.00", "Mo -1.75 1.02 -0.02", "Mo -3.37 3.89 -0.01", "S -1.70 2.88 1.51", "S -1.68 2.90 -1.52", "Mo 0.00 3.84 0.01", "S 1.69 2.89 1.52", "S 1.68 2.90 -1.51", "Mo 3.37 3.90 0.00", "Mo -1.69 -4.87 0.01", "Mo -3.34 -1.92 0.00", "S -1.69 -2.91 1.52", "S -1.66 -2.91 -1.50", "Mo 1.69 -4.87 0.01", "Mo 0.00 -2.07 0.04", "S 1.69 -2.91 1.52", "S 1.66 -2.91 -1.50", "Mo -5.05 0.98 -0.01", "S -3.34 0.03 1.50", "S -3.34 0.02 -1.51"], "top_of_the_path": ["Pd 0.05 -0.03 0.38", "Mo 3.41 -1.97 0.01", "Mo 2.05 1.25 0.01", "S 3.49 0.00 1.51", "S 3.47 -0.02 -1.49", "Mo 5.14 0.95 0.00", "Mo -2.07 1.20 0.03", "Mo -3.39 3.98 0.01", "S -1.72 3.04 1.53", "S -1.73 3.02 -1.52", "Mo 0.01 3.93 0.00", "S 1.75 3.06 1.53", "S 1.74 3.05 -1.53", "Mo 3.40 4.00 -0.01", "Mo -1.76 -4.95 -0.01", "Mo -3.40 -1.97 0.00", "S -1.78 -3.04 1.53", "S -1.77 -3.03 -1.53", "Mo 1.75 -4.93 0.00", "Mo -0.05 -2.40 0.01", "S 1.75 -3.02 1.51", "S 1.75 -3.00 -1.49", "Mo -5.14 0.94 0.01", "S -3.49 -0.03 1.53", "S -3.48 -0.02 -1.51"]}, "run_times": ["relaxation with r²SCAN+rVV10 in our DFT code (3 atoms): 6 s on 8 vCPUs (AMD EPYC).", "starting structures, relaxed by the learned potential PET-MAD-S 1.6 (79 atoms): 60 s on 4 vCPUs (AMD EPYC).", "r²SCAN+rVV10 relaxations in our DFT code, with searches for lower electronic states, 18 runs (79 to 80 atoms): 336 to 1,759 s each on 16 vCPUs (AMD EPYC, Intel Xeon).", "a search for resting places and paths, by the learned potential PET-MAD-S 1.6 (80 atoms): 1,093 s on 8 vCPUs (AMD EPYC).", "r²SCAN+rVV10 climbing elastic band in our DFT code, with a search for lower electronic states at its top, 2 runs (80 atoms): 1,447 to 1,775 s each on 16 vCPUs (AMD EPYC, Intel Xeon).", "single points in our DFT code, with searches for lower electronic states, by r²SCAN+rVV10, rev-vdW-DF2, RPBE, 5 runs (1 to 80 atoms): 143 to 1,781 s each on 16 vCPUs (AMD EPYC, AMD EPYC 9755).", "HSE06+rVV10 single point in our DFT code, started from r²SCAN+rVV10's, with searches for lower electronic states, 2 runs (80 atoms): 57 to 67 s each on one H100.", "single points in our DFT code, with searches for lower electronic states, by r²SCAN+rVV10 (79 atoms): 300 s on 16 vCPUs (AMD EPYC).", "HSE06+rVV10 single point in our DFT code, started from r²SCAN+rVV10's, with searches for lower electronic states, 2 runs (1 to 79 atoms): 25 to 69 s each on one H200.", "r²SCAN+rVV10 relaxation of the solid metal in our DFT code (1 atoms): 8 s on 8 vCPUs (AMD EPYC)."]}